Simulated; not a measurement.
{"formula": "Ba3SrNb2O9", "space_group": "P6_3/mmc", "property": "dielectric response", "method": {"name": "r²SCAN perturbation theory, at 0 K", "program": "dft"}, "notes": ["The indices and the reflectance, at normal incidence, hold well below the gap and above the vibrations, and the polarisability is by Clausius and Mossotti's relation. A single permittivity is a mean over directions, and the single index and the reflectance follow from the mean electronic permittivity. The principal indices are listed lowest first, and the birefringence is their spread.", "Tensors have x along a and y in the plane of a and b, and a Born tensor is that of the atom at its site's listed position, with a row for each direction of the field. An element's sites are numbered in the structure's order.", "The listed frequencies are harmonic, at Γ and transverse, with each degenerate set given once, and a negative one is imaginary. Stability away from Γ wasn't calculated.", "The remaining notes are on the crystal's structure and ground state.", "A real form can lie above another if it is made at high pressure or temperature. DFT can also misrank two forms, as r²SCAN puts rutile above anatase, and hcp Co above bcc.", "In a wide-gap oxide of Ti, V, Nb, Ta, Mo or W, the gap in r²SCAN is typically 0 to 15% below the measured edge of absorption, by our tests."], "structure": {"cell": {"a": 6.022, "c": 15.871}, "sites": [["Ba", "2b", 0, 0, 0.25], ["Ba", "4f", "1/3", "2/3", 0.1257], ["Sr", "2a", 0, 0, 0], ["Nb", "4f", "1/3", "2/3", 0.6559], ["O", "6h", 0.5167, 0.0334, 0.25], ["O", "12k", 0.1728, 0.3456, 0.6026]], "relaxed_in": "r²SCAN", "starting_structure": "a calculated one from the Materials Project"}, "values": {"static_permittivity": null, "electronic_permittivity": 3.81, "ionic_permittivity": null, "refractive_index": 1.95, "principal_refractive_indices": [1.89, 1.983, 1.983], "birefringence": 0.093, "reflectance_below_the_gap": 0.104, "electronic_polarisability_Å3_per_formula_unit": 28.8, "static_permittivity_tensor": null, "electronic_permittivity_tensor": [[3.93, 0, 0], [0, 3.93, 0], [0, 0, 3.57]], "born_charges_e": [{"site": "Ba1", "mean": 2.63, "tensor": [[3.0, 0, 0], [0, 3.0, 0], [0, 0, 1.87]]}, {"site": "Ba2", "mean": 2.75, "tensor": [[2.98, 0, 0], [0, 2.98, 0], [0, 0, 2.28]]}, {"site": "Sr", "mean": 3.16, "tensor": [[2.77, 0, 0], [0, 2.77, 0], [0, 0, 3.95]]}, {"site": "Nb", "mean": 5.01, "tensor": [[5.27, 0, 0], [0, 5.27, 0], [0, 0, 4.5]]}, {"site": "O1", "mean": -2.44, "tensor": [[-1.68, 0, 0], [0, -3.23, 0], [0, 0, -2.42]]}, {"site": "O2", "mean": -2.33, "tensor": [[-1.6, 0, 0], [0, -3.36, -0.97], [0, -1.04, -2.02]]}], "infrared_active_frequencies_cm-1": [74, 83, 89, 95, 139, 177, 209, 272, 301, 315, 411, 512, 669, 783], "permittivity_that_each_adds": null, "other_optical_frequencies_cm-1": [-117, -109, -74, -65, -60, -29, 37, 51, 53, 69, 71, 91, 96, 97, 105, 126, 133, 159, 169, 182, 186, 186, 209, 265, 271, 279, 287, 291, 316, 354, 379, 382, 412, 432, 432, 528, 529, 598, 665, 671, 674, 828, 831, 839], "highest_polar_longitudinal_frequency_cm-1": 819}, "ground_state": {"method": "r²SCAN", "program": "dft", "energy_above_hull_meV_per_atom": 13, "magnetic_order": "none"}, "notes_on_the_results": {"notes": ["The static permittivity is too unsure to count as a result. A vibration at Γ is imaginary, at 117i cm⁻¹, so in r²SCAN the crystal would distort, unless zero-point motion or heat holds it. The ions' response holds only at a minimum. Moving the atoms along the vibration at 117i cm⁻¹ would lower the space group to P6_3/m. As calculated, the static permittivity would be 44.8 in the plane of a and b and 12.2 along c, with a mean of 33.9.", "The lowest optical vibration's kinetic energy is 100% O, and the highest one's 95% O.", "By site, the lowest vibration's kinetic energy is 86% O2 and 14% O1.", "The structure's symmetry forbids piezoelectricity.", "The remaining notes are on the crystal's structure and ground state.", "The crystal lies 13 meV per atom above another structure of this formula, a measured one (COD 2020161) in space group P6_3/m."], "on_the_method": {"known_error": "In our tests against measurements, in r²SCAN, electronic permittivities under 5, in transition metals' compounds, were typically 10% off (4 crystals)."}}, "run_times": {"this_property": ["r²SCAN DFPT Γ-point phonons, permittivity and Born charges with their ground state (30 atoms, 32 k-points, further k-points of its own for the field's response): 81 s on 16 vCPUs (AMD EPYC)."]}}